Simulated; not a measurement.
{"formula": "Zr10IrSb5", "space_group": "I422", "property": "optical response and colour of a metal", "method": {"name": "r²SCAN", "program": "dft", "known_error": "In our tests on 21 metals, its reflectance near 633 nm missed the measured one by 4 percentage points in the median, but by 19 to 28 in copper, TiN and AuAl₂, and in an earlier test by 38 in VN."}, "notes": ["The spectrum is that of independent particles, without local fields or spin–orbit coupling. The free electrons' damping isn't calculated, but taken as 0.1 eV. The transitions between bands are smeared by 0.1 eV, and their lifetimes, which would smooth peaks and dips, are left out.", "A reflectance is a flat surface's at normal incidence, and the colour is that of its mirror reflection in daylight. They and ε are means over polarisations. The film is free-standing and has that mean ε, and the sunlight is AM1.5G. The sphere is far smaller than the wavelength, and a value for a range is a mean over photon energy.", "The lowest plasmon is taken as the first energy at which ε₁ rises through zero with an ε₂ under 2, or under 5 if that zero is sharp. The strongest peak of energy loss can lie far higher. Over 8 eV ε₁ often grazes zero, so the plasmon can be many eV wide, and another zero could have counted. Its energy hasn't been tested against measurement."], "values": {"unscreened_plasma_energy_of_free_electrons_eV": 2.1, "least_unscreened_plasma_energy_over_polarisations_eV": 1.35, "polarisation_of_plasmon_and_onset": "along c", "lowest_plasmon_eV": 17.37, "interband_onset_eV": null, "reflectance_percent": {"450 nm": 40, "550 nm": 45, "633 nm": 54, "650 nm": 55}, "permittivity_at_633_nm": {"ε1": -3.1, "ε2": 16}, "interband_ε2": {"0.5 eV": 71, "0.75 eV": 55, "1 eV": 42, "1.25 eV": 31, "1.5 eV": 25, "2 eV": 15, "3 eV": 11, "5 eV": 11}, "plasmonic_quality_−ε1/ε2_at_633_nm": 0.19, "colour_CIELAB": {"L*": 74, "a*": 5, "b*": 7, "C*": 8}, "sunlight_absorbed_by_an_opaque_piece_percent": 45, "daylight_through_a_10_nm_film_percent": 34, "width_of_hyperbolic_range_eV": 0.0, "absorption_of_a_small_sphere_in_water_um2_per_um3": {"400 to 700 nm": 17, "700 to 1350 nm": 5.3}, "mean_interband_ε2_from_800_to_2500_nm": 43}, "structure": {"cell": {"a": 11.157, "c": 5.596}, "sites": [["Zr", "4c", 0, 0.5, 0], ["Zr", "16k", 0.0766, 0.2158, 0.2458], ["Ir", "2a", 0, 0, 0], ["Sb", "2b", 0, 0, 0.5], ["Sb", "8j", 0.1632, 0.6632, 0.25]], "relaxed_in": "r²SCAN", "starting_structure": "a calculated one, made by putting other elements into a structure from the Materials Project or the Crystallography Open Database and relaxing it with the learned potential PET-OMat"}, "ground_state": {"method": "r²SCAN", "program": "dft", "energy_above_hull_meV_per_atom": 13, "magnetic_order": "none"}, "notes_on_the_results": {"notes": ["The free electrons' plasma energy is 2.10 eV (1.4 across c and 3.1 along c). The plasmon is given for light polarised along c, where the crystal conducts best. That polarisation's ε₁ first rises through zero at 2.45 eV, but with an ε₂ of 13 that is too damped to count as a plasmon. The lowest zero that is sharp, or has little loss, is the plasmon at 17.37 eV.", "For light polarised along c, the ε₂ of the transitions between bands is already over 1 at 0.3 eV, the lowest energy that is looked at, so no onset is given. A clear window, in which it stays under 1 just above the plasmon, is looked for only where the plasmon lies under 5 eV.", "At 633 nm, depending on the polarisation, it reflects 53% across c and 57% along c, a contrast of 3 points by the unrounded values.", "The absorption of a small sphere of it in water has no strong, clear peak between 0.5 and 5 eV, but rises to 44 μm² per μm³ by 5 eV. The sphere's plasmon needs ε₁ near −3.5 and a small ε₂.", "From 4.54 eV to 5.47 eV, ε₁ is negative for one polarisation and positive for another, and that is the widest of several such stretches. But to count as hyperbolic it has to be larger in size than ε₂ in both, and no such range is 0.05 eV wide. Within that stretch it comes nearest at 5.20 eV, where ε is 1.3 + 11i across c and −2.2 + 10i along c."]}, "run_times": {"this_property": ["r²SCAN single point with independent-particle optics (16 atoms, 160 k-points, 80-point k-mesh for the optics, 261 bands, k·p interpolation between the k-points): 2.8 min on 4 vCPUs (AMD EPYC)."]}}